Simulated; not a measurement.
{"material": "amorphous Zn₇₉Ga₁₃In₈ oxide", "nominal_atomic_percent": {"Ga": 6.18, "In": 3.8, "O": 52.49, "Zn": 37.53}, "how_its_cells_were_made": "The learned potential PET-MAD-S 1.6 cooled 6 melts of about 100 atoms (starting temperature 2200 to 2700 K) at 49 to 59 K/ps, with its pressure corrected to DFT's, to 45% of their starting temperature, and then to 300 K in a few ps. VASP, in r²SCAN+rVV10 without spin, then relaxed each glass's atoms and volume at 0 K. Springs kept the hot anions from pairing. So fast a quench leaves more disorder than a real glass has, and the composition may really crystallise or unmix.", "cell": "Number 5 of 6. One cell's values scatter about the glass's.", "atoms_in_the_cell": {"Ga": 6, "In": 4, "O": 52, "Zn": 37}, "structure": {"method": "A learned potential's quench, last relaxed in r²SCAN+rVV10 by our DFT code.", "cubic_cell_side_angstrom": 10.615, "positions_angstrom": {"Ga": [[6.07, 1.92, 10.35], [3.43, 2.63, 9.43], [2.52, 8.61, 2.26], [8.01, 5.71, 3.9], [8.01, 0.46, 6.34], [3.88, 1.03, 1.88]], "In": [[5.56, 9.41, 7.05], [0.99, 6.47, 6.33], [0.35, 2.22, 6.15], [0.27, 9.67, 5.42]], "O": [[0.1, 3.53, 7.72], [6.99, 4.38, 3.07], [5.61, 8.23, 0.51], [1.75, 1.93, 9.87], [8.27, 4.31, 8.41], [1.71, 3.39, 5.01], [7.03, 7.2, 3.13], [10.43, 0.92, 4.48], [4.63, 7.7, 6.37], [4.44, 2.79, 2.82], [9.81, 6.48, 7.29], [6.59, 3.57, 0.44], [0.95, 9.24, 9.32], [3.81, 7.92, 3.39], [1.47, 6.18, 4.33], [3.03, 4.43, 9.95], [6.09, 2.14, 5.35], [0.04, 0.58, 1.06], [9.47, 6.15, 2.54], [5.14, 10.59, 2.66], [4.48, 4.92, 5.2], [4.32, 1.61, 0.18], [1.27, 4.16, 2.06], [1.78, 8.41, 6.28], [3.0, 9.87, 1.0], [7.54, 6.08, 5.73], [8.79, 2.11, 6.18], [0.38, 5.79, 10.0], [3.03, 7.49, 9.53], [9.19, 0.93, 9.17], [5.64, 5.94, 8.43], [9.33, 4.32, 4.65], [1.16, 0.44, 6.91], [4.16, 5.64, 2.06], [4.14, 10.44, 5.65], [9.28, 9.77, 6.87], [1.22, 9.2, 3.44], [3.42, 2.46, 7.49], [8.25, 9.3, 1.94], [7.05, 9.97, 5.16], [2.38, 5.4, 7.41], [8.02, 6.5, 10.44], [2.19, 1.47, 2.39], [7.02, 0.42, 0.09], [8.14, 1.71, 2.6], [5.48, 2.86, 8.87], [7.21, 8.55, 8.18], [9.58, 8.09, 4.73], [3.96, 9.96, 8.44], [6.62, 0.55, 7.6], [9.64, 3.41, 0.43], [1.56, 7.19, 1.52]], "Zn": [[8.83, 4.63, 6.58], [3.46, 8.68, 5.15], [8.11, 3.36, 1.67], [9.38, 2.82, 9.07], [7.95, 8.86, 3.86], [8.78, 0.49, 1.21], [2.61, 3.07, 3.34], [5.63, 3.6, 4.27], [5.54, 2.18, 7.12], [7.74, 10.27, 9.02], [0.43, 4.56, 3.83], [5.7, 6.13, 6.36], [5.34, 4.19, 1.75], [6.39, 9.78, 1.49], [2.47, 8.7, 8.06], [8.67, 2.29, 4.26], [6.52, 7.35, 9.55], [5.55, 0.53, 4.42], [5.32, 7.24, 2.23], [6.58, 4.5, 9.27], [0.21, 7.41, 3.27], [3.07, 0.61, 7.08], [1.31, 4.45, 8.86], [3.76, 5.91, 8.75], [4.1, 9.04, 10.19], [0.76, 2.49, 0.89], [1.16, 7.55, 10.23], [8.53, 7.83, 6.61], [2.51, 5.4, 1.04], [10.49, 10.49, 8.33], [3.12, 3.98, 6.28], [9.25, 5.92, 9.09], [10.25, 5.14, 1.07], [0.64, 0.41, 2.85], [1.52, 0.08, 10.5], [8.23, 7.41, 1.46], [3.43, 6.0, 3.93]]}}, "density": {"method": "The volume that VASP's r²SCAN+rVV10 gave after the learned potential's quench.", "known_error": "It was 4% from the measured density (root mean square) in 45 oxide glasses and dense films.", "g_per_cm3": 5.73}, "thermal_conductivity": {"method": "Calculated by the harmonic theory of Allen and Feldman, in r²SCAN+rVV10 without spin, by our plane-wave PAW DFT code. That relaxed the cell's atoms again at its volume, to 0.003 eV/Å, and found its force constants by perturbation theory, at 500 eV and Γ. They were interpolated to 4×4×4 wavevectors, with the long-ranged forces of the Born charges. A mode's diffusivity sums its couplings to the others by the heat flux, and we gave that sum's delta function a Gaussian's standard deviation of 0.95 meV, which is four spacings of the lower half of the modes. The modes have Bose–Einstein statistics, and the structure is frozen at every temperature. Anharmonicity, the long free paths of sound waves, any electrons' heat and a film's interfaces are left out.", "known_error": "It usually reads low, and it failed its check on films. For about 55 bulk oxide glasses at room temperature, it gave a median 0.8 of the measured value, and 0.65 to 1.1 for eight in ten. About a quarter of those were measured as diffusivities, which we multiplied by our own heat capacities. For 19 oxide and nitride films the median was 0.8 too, but that range was 0.5 to 1.6, and it predicted the changes between one laboratory's films no better than assuming none. In–Zn and In–Ga–Zn oxides read 0.45 to 0.75, and no oxide of Hf or Zr could be checked. Other temperatures are nearly unchecked, and the cold values can be much lower still, as Si₃N₄'s was at 100 K.", "at_300_k_w_per_m_k": 0.788, "along_x_y_and_z_at_300_k_w_per_m_k": [0.777, 0.734, 0.853], "by_temperature_w_per_m_k": {"100 K": 0.483, "150 K": 0.611, "200 K": 0.695, "250 K": 0.75, "300 K": 0.788, "400 K": 0.833, "500 K": 0.857, "600 K": 0.871}}, "dielectric_response": {"method": "Perturbation theory in r²SCAN+rVV10 by our DFT code, on a shifted 2×2×2 mesh, with the ions' part from the harmonic modes at Γ. One soft mode can dominate that part in a cell.", "known_error": "These weren't themselves checked against measurements. In 356 oxide cells both constants were a median 2% above those of a method in VASP, whose static constant erred by about 25% against measured oxides. That one was 1.6 to 1.8 times too high for five of nine films with much La or Zr, and only 0.4 to 0.6 of the four highest measured constants, those of Nb₂O₅, SrTa₂O₆, LaLuO₃ and a bismuth borate.", "electronic_dielectric_constant": 4.26, "static_dielectric_constant": 12.4, "mean_born_charges_e": {"Ga": 2.91, "In": 3.09, "O": -2.07, "Zn": 2.1}}, "run_times": ["r²SCAN+rVV10 relaxation, perturbation theory with a field and Allen–Feldman sums in our DFT code (99 atoms): 672 s on 16 vCPUs (AMD EPYC)."]}